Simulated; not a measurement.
{"formula": "LaAgSnTe3", "space_group": "Cmcm", "property": "band gap", "method": {"name": "HSE06, without phonons or spin–orbit coupling, but for the values that name the coupling", "program": "dft", "known_error": "In our tests on 80 compounds of Cu or Ag, HSE06 missed the measured gap by 0.35 eV on average, and was usually too narrow."}, "notes": ["HSE06's band edges were sought on its k-mesh, at points where the ground state's bands lie at or near their edges, and where its own levels pointed to a narrower gap. So a place that symmetry doesn't fix is usually taken from those bands, and is only rough.", "The change that spin–orbit coupling makes to the gap is from HSE06 made self-consistent with it.", "Coordinates of k are in the reciprocal axes of the conventional cell."], "structure": {"cell": {"a": 4.4, "b": 14.668, "c": 11.617}, "sites": [["Ag", "4c", 0, 0.477, 0.25], ["La", "4a", 0, 0, 0], ["Sn", "4c", 0, 0.7688, 0.25], ["Te", "4c", 0, 0.0984, 0.25], ["Te", "8f", 0, 0.3496, 0.0704]], "relaxed_in": "r²SCAN+rVV10", "starting_structure": "a calculated one from the Open Quantum Materials Database"}, "values": {"band_gap_eV": 0.94, "gap_type": "indirect", "valence_top_at": "near k = (0.14, 0, 0)", "conduction_bottom_at": "zone-boundary point k = (0.5, 0.5, 0)", "least_direct_gap_eV": 1.56, "least_direct_gap_at": "zone-boundary point k = (0.5, 0.5, 0)", "band_gap_with_spin_orbit_eV": 0.83, "least_direct_gap_with_spin_orbit_eV": 1.44}, "ground_state": {"method": "r²SCAN+rVV10", "program": "dft", "energy_above_hull_meV_per_atom": 88, "band_gap_eV": 0.69, "band_gap_with_spin_orbit_eV": 0.6, "magnetic_order": "none"}, "run_times": {"this_property": ["HSE06 single point with band energies, 2 runs (12 atoms, bands at 2 k-points): 17 s (12 k-points) and 23 s (48 k-points) on 16 vCPUs.", "HSE06 single point (12 atoms, 48 k-points): 51 s on 16 vCPUs (Intel Xeon).", "HSE06+SOC single point with band energies (12 atoms, 12 k-points, bands at 2 k-points): 95 s on 32 vCPUs (Intel Xeon).", "Together these used 75 vCPU-minutes."]}}